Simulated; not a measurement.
{"formula": "Sc4CO2N", "space_group": "I4/mmm", "property": "plasma frequency and Fermi velocity", "method": {"name": "r²SCAN", "program": "The DFT code and BoltzTraP2 26.3.1", "known_error": "In our tests on 28 metals, its plasma frequencies missed the measured ones by 13% in the median and were mostly too high, most of all in the magnets Fe and FeSn, at 1.7 and 2.6 times the measured."}, "notes": ["BoltzTraP2 interpolated the bands from 210 irreducible k-points. The sums over the Fermi surface are at 300 K, without spin–orbit coupling. The plasma frequency is Drude's, unscreened. All electrons are taken to have one mean free path λ, which isn't calculated. Correlations that make electrons heavier are left out."], "values": {"plasma_frequency_eV": 4.26, "rms_fermi_velocity_1e5_m_per_s": 6.62, "resistivity_times_mean_free_path_1e-16_ohm_m2": 18.0, "lowest_plasma_frequency_eV": 4.2, "highest_plasma_frequency_eV": 4.28, "resistivity_times_mean_free_path_along_best_axis_1e-16_ohm_m2": 17.2, "resistivity_times_mean_free_path_along_worst_axis_1e-16_ohm_m2": 19.9}, "structure": {"cell": {"a": 4.522, "c": 8.97}, "sites": [["Sc", "4c", 0, 0.5, 0], ["Sc", "4e", 0, 0, 0.25], ["C", "2a", 0, 0, 0], ["O", "4d", 0, 0.5, 0.25], ["N", "2b", 0, 0, 0.5]], "relaxed_in": "r²SCAN", "starting_structure": "a calculated one from the Alexandria database"}, "ground_state": {"method": "r²SCAN", "program": "dft", "energy_above_hull_meV_per_atom": 25, "magnetic_order": "none"}, "notes_on_the_results": {"notes": ["The plasma frequency is 4.28 eV in the ab plane and 4.20 along c, with a root mean square of 4.26. On their own k-mesh, these sums have 0.18 states per eV and atom at the Fermi level.", "The resistivity times λ is 17.2 × 10⁻¹⁶ Ω m² in the ab plane and 19.9 along c, with a harmonic mean of 18.0."]}, "run_times": {"this_property": ["r²SCAN single point with band energies, 2 runs (8 atoms, 432 k-points): 11 s (bands at 84 k-points) and 17 s (bands at 210 k-points) on 4 vCPUs (AMD EPYC).", "r²SCAN single point with band energies (8 atoms, 432 k-points, bands at 320 k-points): 8 s on 16 vCPUs (AMD EPYC).", "BoltzTraP2, band interpolation and Boltzmann transport, 2 runs (8 atoms, 4 bands): 6 s (84 irreducible k-points) and 6 s (210 irreducible k-points) on 4 vCPUs (AMD EPYC).", "Together these used 4.8 vCPU-minutes."]}}